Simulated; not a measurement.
{"formula": "Cs2PdSe2", "space_group": "Immm", "property": "relaxed structure and formation energy", "method": {"name": "r²SCAN+rVV10", "program": "dft"}, "notes": ["A learned potential took the relaxation's first steps, and DFT finished it. No distortion of lower symmetry was looked for, except any that an order of spins or orbitals brings, so the crystal may be unstable against one.", "The hull is built from a list of measured and predicted phases of these elements, in the same method. Most of those were relaxed by a learned potential and then loosely by DFT, which in a few left the potential's cell as it was.", "In our tests the cohesive energies of 22 transition metals missed by 0.4 eV per atom on average, and a compound carries its elements' errors in proportion.", "The formation energy is relative to bcc Cs, fcc Pd (ferromagnetic in r²SCAN+rVV10, unlike the real metal; the moments lower that metal by about 10 meV per Pd atom) and trigonal Se."], "caution": "Some of these results are doubtful; see the notes after them.", "values": {"formation_energy_eV_per_atom": -1.077, "energy_above_hull_meV_per_atom": 0, "cohesive_energy_eV_per_atom": 3.36, "band_gap_eV": 1.08, "gap_is_direct": false, "least_direct_gap_eV": 1.53, "density_g_per_cm3": 5.56, "volume_Å3_per_atom": 31.7, "magnetic_order": "none", "dimensions_of_bonding": 3, "is_polar": false, "nearest_neighbours_Å": {"Pd–Se": 2.51, "Cs–Se": 3.62}, "neighbours": {"Cs": "6 Se (4 at 3.62 and 2 at 3.63 Å)", "Pd": "4 Se at 2.51 Å [PdSe₄ square, angles 80 to 100°]", "Se": "2 Pd at 2.51 Å (100° apart) and 6 Cs (4 at 3.62 and 2 at 3.63 Å)"}, "shortest_distances_of_other_pairs_Å": {"Cs–Pd": 3.78, "Cs–Cs": 3.84, "Pd–Pd": 3.84}, "lowest_mixture_of_other_formulas": [{"formula": "Cs2Pd3Se4", "space_group": "Fmmm", "share_of_atoms": 0.6, "formation_energy_eV_per_atom": -0.857, "structure_is_from": "the Materials Project"}, {"formula": "Cs2Se", "space_group": "Pnma", "share_of_atoms": 0.4, "formation_energy_eV_per_atom": -1.319, "structure_is_from": "the Materials Project"}], "energy_above_that_mixture_meV_per_atom": -35}, "structure": {"cell": {"a": 3.837, "b": 7.784, "c": 10.612}, "sites": [["Cs", "4i", 0, 0, 0.3064], ["Pd", "2b", 0, 0.5, 0.5], ["Se", "4g", 0, 0.2071, 0]], "relaxed_in": "r²SCAN+rVV10", "before_relaxation": {"source": "a calculated one from the Open Quantum Materials Database", "space_group": "Immm", "cell": {"a": 3.913, "b": 7.894, "c": 10.756}, "sites": [["Cs", "4i", 0, 0, 0.3067], ["Pd", "2b", 0, 0.5, 0.5], ["Se", "4g", 0, 0.2038, 0]]}}, "notes_on_the_results": {"notes": ["Through its 4 Se, Pd shares edges with 2 Pd. That count leaves out Cs.", "Learned potentials relaxed some other structures of this formula and put them higher, and DFT didn't calculate them, so one may still be lower. The nearest is in space group Cmc2_1, and is estimated to lie about 35 meV per atom higher.", "The relaxed crystal is itself among the listed phases, one built by analogy with a form of Rb₂PdSe₂.", "No moments survive from a start with parallel spins.", "The band gap is indirect, from Γ to a point near k = (0.29, 0.53, 0). The least direct gap lies at the zone-boundary point k = (0.5, 0.5, 0.5). Here k is in the reciprocal axes of the conventional cell.", "At its size, the gap in r²SCAN+rVV10 is typically 20 to 40% too narrow, by our tests, and can be under half the real one."], "on_the_method": {"known_error": "On compounds with a large volume per atom in our tests, it missed measured formation enthalpies by 0.06 eV per atom and volumes by 1.7% on average. Its competing phases and elements may have used any of our builds. Put on one zero, their energies agreed within 0.13 meV per atom in nine of ten, but about one magnetic run in fifty ended in another state."}}, "run_times": {"relaxation_and_ground_state": ["The learned potential PET-MAD, first guess at the structure, which DFT may not use (5 atoms): 10 s on 4 vCPUs (Intel Xeon).", "r²SCAN+rVV10 single point, 2 runs (5 atoms): 13 s (72 k-points, spin-polarised) and 14 s (288 k-points) on 4 vCPUs (Intel Xeon).", "r²SCAN+rVV10 relaxation (5 atoms, 72 k-points, 5 steps): 12 s on 4 vCPUs (Intel Xeon).", "r²SCAN+rVV10 single point with band energies, 3 runs (5 atoms, 72 k-points): from 7 s (bands at 20 k-points) to 12 s (bands at 78 k-points) on 4 vCPUs (Intel Xeon), summing to 26 s.", "Together these used 5.0 vCPU-minutes."]}}